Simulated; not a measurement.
{"formula": "ScTiNi", "space_group": "Pnma", "property": "relaxed structure and formation energy", "method": {"name": "r²SCAN", "program": "dft", "known_error": "On alloys and other crystals with few anions or none in our tests, it missed measured formation enthalpies by 0.05 eV per atom and volumes by 1.5% on average. Its competing phases and elements may have used any of our builds. Put on one zero, their energies agreed within 0.13 meV per atom in nine of ten, but about one magnetic run in fifty ended in another state."}, "notes": ["A learned potential took the relaxation's first steps, and DFT finished it. No distortion of lower symmetry was looked for, except any that an order of spins or orbitals brings, so the crystal may be unstable against one.", "The hull is built from a list of measured and predicted phases of these elements, in the same method. Most of those were relaxed by a learned potential and then loosely by DFT, which in a few left the potential's cell as it was.", "In our tests the cohesive energies of 22 transition metals missed by 0.4 eV per atom on average, and a compound carries its elements' errors in proportion.", "The states at the Fermi level are averaged over about 0.1 eV.", "The formation energy is relative to hcp Sc (ferromagnetic in r²SCAN, unlike the real metal; the moments lower that metal by about 40 meV per Sc atom), ω-Ti (lower in r²SCAN than its usual form) and ferromagnetic fcc Ni."], "caution": "Some of these results are doubtful; see the notes after them.", "values": {"formation_energy_eV_per_atom": -0.355, "energy_above_hull_meV_per_atom": 0, "cohesive_energy_eV_per_atom": 4.81, "band_gap_eV": 0.0, "states_at_fermi_level_per_eV_per_atom": 0.63, "unenhanced_sommerfeld_coefficient_mJ_per_K2_per_mol_of_atoms": 1.49, "density_g_per_cm3": 5.01, "volume_Å3_per_atom": 16.73, "magnetic_order": "none", "dimensions_of_bonding": 3, "is_polar": false, "nearest_neighbours_Å": {"Ti–Ni": 2.33, "Sc–Ni": 2.56}, "neighbours": {"Sc": "5 Ni (1 at 2.56, 2 at 2.90 and 2 at 3.04 Å), 6 Ti at 2.97 to 3.11 Å and 4 Sc (2 at 3.31 and 2 at 3.42 Å)", "Ti": "4 Ni (1 at 2.33, 1 at 2.52 and 2 at 2.59 Å), 6 Sc at 2.97 to 3.11 Å and 2 Ti at 3.07 Å", "Ni": "4 Ti (1 at 2.33, 1 at 2.52 and 2 at 2.59 Å) and 5 Sc (1 at 2.56, 2 at 2.90 and 2 at 3.04 Å)"}, "shortest_distances_of_other_pairs_Å": {"Ni–Ni": 3.86}, "lowest_mixture_of_other_formulas": [{"formula": "Sc2TiNi3", "space_group": "Immm", "share_of_atoms": 0.5, "formation_energy_eV_per_atom": -0.458, "structure_is_by_analogy": true}, {"formula": "Sc2Ni", "space_group": "Pnma", "share_of_atoms": 0.25, "formation_energy_eV_per_atom": -0.337, "structure_is_by_analogy": true}, {"formula": "Ti", "share_of_atoms": 0.25}], "energy_above_that_mixture_meV_per_atom": -42}, "structure": {"cell": {"a": 6.275, "b": 4.335, "c": 7.378}, "sites": [["Sc", "4c", 0.0196, 0.25, 0.1786], ["Ti", "4c", 0.1429, 0.25, 0.5826], ["Ni", "4c", 0.2711, 0.25, 0.9058]], "relaxed_in": "r²SCAN", "before_relaxation": {"source": "a guess, made by putting other elements into another crystal's structure, and relaxing or resizing it with learned potentials", "space_group": "Pnma", "cell": {"a": 6.338, "b": 4.293, "c": 7.429}, "sites": [["Sc", "4c", 0.0206, 0.25, 0.1777], ["Ti", "4c", 0.1438, 0.25, 0.5807], ["Ni", "4c", 0.2752, 0.25, 0.904]]}}, "notes_on_the_results": {"notes": ["Learned potentials relaxed some other structures of this formula and put them higher, and DFT didn't calculate them, so one may still be lower. The nearest is in space group P-62m, and is estimated to lie about 40 meV per atom higher.", "The relaxed crystal is itself among the listed phases, one built by analogy with a form of ScNiGe.", "No lower state came from starting with parallel or opposed spins."]}, "run_times": {"relaxation_and_ground_state": ["The learned potential PET-OMat, first guess at the structure, which DFT may not use (12 atoms): 12 s on 4 vCPUs (AMD EPYC).", "r²SCAN single point, 3 runs (12 atoms): from 14 s (224 k-points, light settings) to 15 s (240 k-points, light settings) on 4 vCPUs (AMD EPYC), summing to 44 s.", "r²SCAN single point, 9 runs: from 11 s (12 atoms, 450 k-points) to 50 s (24 atoms, 120 k-points, spin-polarised, light settings) on 16 vCPUs (AMD EPYC), summing to 3.3 min.", "r²SCAN relaxation (12 atoms, 200 k-points, 6 steps): 14 s on 16 vCPUs (AMD EPYC).", "r²SCAN single point with band energies (12 atoms, 224 k-points, bands at 212 k-points): 13 s on 16 vCPUs (AMD EPYC).", "Together these used 63 vCPU-minutes."]}}